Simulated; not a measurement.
{"formula": "Bi4V2O11", "space_group": "Cm", "property": "doping limits", "method": {"name": "r²SCAN supercells of the charged native defects, at one k-point, corrected for their size, and set against HSE06's band edges", "program": "VASP 6.6.1, with our DFT code for the band edges and the permittivity, and pydefect 0.10.1 for the correction", "known_error": "Where two crystals' limits differed by 0.75 eV or more, the one with the lower value had reached the higher measured carrier density in 26 of 26 p-type pairs, mostly against three oxides, and 36 of 47 n-type ones, and in wide gaps the limits can be too hopeful by 0.7 eV or more."}, "notes": ["The limits are from vacancies of Bi, V and O; the vacancy of a whole V₂O₇ ion; interstitial Bi, V and O; the antisites O on V, O on Bi, V on O, V on Bi, Bi on O and Bi on V. Of the sites of O, only three were calculated. Net charges are in brackets, with any spin. With its electrons paired, each is taken at its usual charges, or, if it has none, at growing charges of both signs, up to one that is too great for it, and beyond 4 only as far as its ions' full charges lead. Unpaired electrons are tried where one of those states has a level for them. A listed state needn't be the defect's stable one anywhere in the gap, and at a high charge may include carriers that the host traps beside it. No molecular ion was calculated as an interstitial. The supercell has 68 atoms, and its images lie 9.9 Å apart. There, at one mean-value k-point, away from Γ, VASP relaxed 145 defect structures with PBEsol, and then, with r²SCAN, each defect's best at each charge that it held. A relaxation stops, often at its first step in the second functional, once it is predicted to gain under 4 meV more in the first or 8 meV in the second, and that gain is counted. One that runs out of steps may have up to 50 meV left. The size correction (after Kumagai and Oba) uses a static permittivity of 29 to 44 by axis.", "A limit is the Fermi level at which the first of these native defects costs nothing, and says nothing of whether a dopant dissolves or is shallow.", "The remaining notes are on the crystal's structure and ground state.", "With spin–orbit coupling a gap in r²SCAN is usually too narrow, so it needn't be nearer the real one than the gap without."], "caution": "Some of these results are doubtful; see the notes after them.", "values": {"host_band_gap_eV": 3.69, "p_type_limit_above_valence_band_eV": 1.92, "n_type_limit_below_conduction_band_eV": null, "growth_for_these_limits": "the best for each doping"}, "structure": {"cell": {"a": 5.68, "b": 15.153, "c": 5.63, "beta": 92.21}, "sites": [["Bi", "4b", 0, 0.1612, 0], ["Bi", "4b", 0.0706, 0.3238, 0.4774], ["V", "2a", 0.0725, 0, 0.5125], ["V", "2a", 0.502, 0, 0.9422], ["O", "2a", 0.2795, 0, 0.119], ["O", "2a", 0.3731, 0, 0.6435], ["O", "2a", 0.9185, 0, 0.7546], ["O", "4b", 0.132, 0.3988, -0.0022], ["O", "4b", 0.3007, 0.2471, 0.2246], ["O", "4b", 0.3202, 0.2501, 0.7071], ["O", "4b", 0.4914, 0.4023, 0.3817]], "relaxed_in": "r²SCAN", "starting_structure": "a calculated one from the Alexandria database"}, "ground_state": {"method": "r²SCAN", "program": "our DFT code", "energy_above_hull_meV_per_atom": 17, "magnetic_order": "none"}, "notes_on_the_results": {"notes": ["The perfect crystal gains by a distortion that a defect or a carrier set off in another calculation, so it is probably unstable at 0 K, and these numbers are for the undistorted form.", "Aligned by the mean electrostatic potential, HSE06's valence-band top lies 0.49 eV below r²SCAN's, and its conduction-band bottom 0.40 eV above r²SCAN's, whose gap is 2.80 eV with the supercell's settings. These values leave out spin–orbit coupling, which narrows the ground state's gap by 0.18 eV. HSE06 can make a gap this wide too narrow, and both limits too hopeful. In our tests the limits were up to 0.7 eV too hopeful in main-group oxides and nitrides, and the gaps fell shortest in salts, while those of titanates and a tantalate were about right. The chemical potentials are bounded by the crystal's competing phases, calculated in our DFT code with r²SCAN at 0 K, and by O₂ at 1000 K and 1 bar, with free energies from CODATA and the NIST-JANAF tables. Any lower form of its own formula is ignored. These energies put the crystal 7 meV per atom above its competing phases of other formulas, which is within the functional's error, so it is taken as level with them, which narrows the chemical potentials' range or fixes them.", "p-type limit: 1.92 eV, counted from the valence-band top into the gap. With the Fermi level there, the O vacancy (2+) costs nothing. This is with chemical potentials, counted from the elements at 0 K, of −1.60 eV for Bi, −6.70 eV for V and −1.10 eV for O, in equilibrium with O₂ gas at 1000 K and 1 bar, solid BiVO₄ from the Materials Project and solid Bi₂₄V₂O₄₁ from the Materials Project.", "In that growth, with the Fermi level at the valence-band top, the formation energies, in the order in which the donors would pin it, are −3.85 eV for the O vacancy (2+), −1.71 eV for the O vacancy (+, spin 1/2), −6.39 eV for the V₂O₇ vacancy (4+), −6.59 eV for the V₂O₇ vacancy (5+, spin 1/2), −3.77 eV for the O vacancy (3+, spin 1/2), −5.69 eV for Bi on O (5+), −6.66 eV for V on O (6+, spin 1/2), −7.27 eV for V on O (7+), −4.73 eV for V on O (5+), −3.73 eV for Bi on O (4+, spin 1/2), −2.84 eV for V on O (4+, spin 1/2), −1.22 eV for interstitial Bi (3+), −1.15 eV for Bi on O (3+), −0.60 eV for V on O (3+, spin 2), 0.66 eV for interstitial Bi (2+, spin 1/2), 1.24 eV for Bi on O (2+, spin 1/2), 1.78 eV for V on O (2+, spin 3/2), 3.87 eV for Bi on O (+), 4.38 eV for O on Bi (+) and 5.29 eV for V on O (+, spin 2). Where a defect costs more at a greater charge, by these energies it never takes that charge with the Fermi level in the gap. For interstitial V (5+), interstitial Bi (5+), a lower form of interstitial Bi (3+), O on V (+), O on V (3+), O on Bi (3+), a lower form of V on O (+, spin 2), a lower form of V on O (7+) and V on Bi (2+) there is only a rough estimate from PBEsol, by which each would pin the Fermi level later. Around the O vacancy (2+), its nearest V (at first 1.65 Å away) moves about 0.85 Å outwards.", "n-type limit: not settled, since the whole cell rearranged around one form of the V vacancy (5−), the V vacancy (6−), O on V (7−), O on Bi (5−) and Bi on V (2−), which might pin first. The structures that did settle put it at 1.21 eV or more, counted from the conduction-band bottom into the gap. With the Fermi level at that value, interstitial O (2−) costs nothing. This is with chemical potentials, counted from the elements at 0 K, of −0.70 eV for Bi, −5.20 eV for V and −1.70 eV for O, in equilibrium with solid BiVO₄ from the Materials Project, solid Bi₂₄V₂O₄₁ from the Materials Project and solid Bi₆V₃O₁₆ from the Materials Project. A known phase that wasn't calculated might rule that growth out.", "In that growth, with the Fermi level at the conduction-band bottom, the formation energies, in the order in which the acceptors would pin it, are −2.42 eV for interstitial O (2−), −2.94 eV for interstitial O (3−, spin 1/2), −2.48 eV for the Bi vacancy (3−), −4.02 eV for the V vacancy (5−), −0.83 eV for the V vacancy (4−, spin 1/2), 1.27 eV for O on V (3−), 1.06 eV for interstitial O (−, spin 1/2), 2.79 eV for O on V (2−, spin 1/2), 4.32 eV for O on Bi (−) and 6.28 eV for V on O (−). For the Bi vacancy (2−), O on V (−), O on V (5−), a lower form of O on V (2−, spin 1/2), O on Bi (3−), V on O (3−) and Bi on O (−) there is only a rough estimate from PBEsol, by which each would pin the Fermi level later. Interstitial O (2−) has 2 V at 1.72 to 2.03 Å.", "Bi on O (3−) is left out, since it doesn't hold that charge here, and gives electrons to the conduction band or to distant atoms. Whether a defect holds a charge was tested only in PBEsol or r²SCAN, so a state that is left out might be held with the Fermi level between r²SCAN's band edge and HSE06's. A hole or an electron in a wide orbital that is made of a band's own states is taken to move with that band's edge from r²SCAN to HSE06. The formation energies above include that change, which is 0.49 eV for the O vacancy (3+, spin 1/2), 0.49 eV for the V vacancy (4−, spin 1/2) and 0.49 eV for interstitial O (−, spin 1/2).", "The remaining notes are on the crystal's structure and ground state.", "The crystal's relaxation moved far from the starting structure.", "Such an estimate is often off by about 10 meV per atom. The estimate rests on a structure that a learned potential relaxed, and DFT didn't.", "Another structure of this formula, one from the Materials Project in space group P2_1/c, lies 11 meV per atom below the crystal.", "Without spin–orbit coupling, a wide gap in r²SCAN of an oxide of Bi is typically within about 10% of the measured edge of absorption."]}, "run_times": {"this_property": ["Our DFT code, r²SCAN single point (17 atoms, 36 k-points): 12 s on 4 vCPUs (AMD EPYC).", "Our DFT code, HSE06 single point with band energies (17 atoms, 36 k-points, bands at 4 k-points): 94 s on 16 vCPUs (AMD EPYC).", "Our DFT code, r²SCAN single point with band energies (17 atoms, 90 k-points, bands at 4 k-points): 34 s on 4 vCPUs (AMD EPYC).", "Our DFT code, r²SCAN DFPT Γ-point phonons, permittivity and Born charges with their ground state (17 atoms, 75 k-points, further k-points of its own for the field's response): 86 s on 16 vCPUs (AMD EPYC).", "pydefect, finite-size charge corrections, 184 runs: 1 to 3 s each on 4 vCPUs, summing to 6.9 min.", "Its runs, timed or not, include those on the perfect crystal, and any on an element, but not those behind its hull of competing phases."]}}